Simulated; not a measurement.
{"series": "CFO* → CF* + O* on Ru(0001)", "what_changes": "the layer that covers the face", "about": "These values are gathered from the members' own records, and the series may have further members that aren't given here. A pair of members is compared in the methods that have both. The methods disagree on it if two put it in opposite orders, each by more than any stated margin, and it's otherwise too close to tell if one is within that margin. Signs are counted likewise. A percentage is null where the mean size is within the margin. Agreement between methods doesn't show that they're right.", "quantities": [{"quantity": "the top above the reactants, in eV", "methods_and_checks": ["Plane-wave PAW DFT. rev-vdW-DF2 made the structures and vibrations, from starts that learned potentials proposed, and r²SCAN+rVV10, optB88-vdW and RPBE are single points on those structures. optB88-vdW is close kin to rev-vdW-DF2, so their agreement shows little. RPBE has no dispersion, so it binds large fragments too weakly, to the slab and to each other. A star marks what is adsorbed. Energies are electronic, with no zero-point energy unless they say so. PET-MAD ran with D3 dispersion. A covered cell keeps its whole layer, and no barrier to getting through that is counted. Against 15 barriers of small molecules on Ru, Rh, Ir and NiAl, derived from measurements (three are those of functionals that match molecular beams, one of them RPBE), the mean absolute error was 0.41 eV (46% of the mean size) in rev-vdW-DF2, 0.50 (55%) in r²SCAN+rVV10, 0.35 (39%) in optB88-vdW and 0.16 (18%) in RPBE. On average rev-vdW-DF2 put the 7 from the gas 0.56 eV (77%) too low, the 5 splittings on the surface 0.29 eV (31%) too low and the 3 recombinations 0.28 eV (22%) too high. In rev-vdW-DF2, 29 differences between them of over 0.2 eV (0.87 on average) were 58% off, and 86% had the right sign. So rev-vdW-DF2 missed our pass mark (0.2 eV and 25%, with differences under 50% off and 85% right in sign). RPBE met it. Trends between faces are barely tested. No measured case had a halogen, a precursor or a large ligand, or was on Mo or a silicide. That check is of clean faces. Among spectators only two values were checked, water's binding among O on Ru and CO's barrier to burning among O on Rh (with 0.44 of a layer, against the measured 0.5), and the mean absolute error was 0.18 eV (20% of the mean size) in rev-vdW-DF2, 0.33 (37%) in r²SCAN+rVV10, 0.18 (21%) in optB88-vdW and 0.27 (30%) in RPBE. These are too few for a pass."], "members": [{"member": "none", "rev-vdW-DF2": 1.15, "r²SCAN+rVV10": 1.23, "optB88-vdW": 1.19, "RPBE": 1.3}, {"member": "O*, 10 in the cell, or 9.8 a nm²", "note": "Its own record lists doubts. ", "rev-vdW-DF2": 1.65, "r²SCAN+rVV10": 1.73, "optB88-vdW": 1.68, "RPBE": 1.69}], "agreement": {"margin": 0.05, "all methods but RPBE": {"on_each_member's_sign": {"agree": 2, "disagree": 0}, "on_each_pair's_order": {"agree": 1, "disagree": 0}}, "all methods": {"on_each_member's_sign": {"agree": 2, "disagree": 0}, "on_each_pair's_order": {"agree": 1, "disagree": 0}}, "r²SCAN+rVV10 against rev-vdW-DF2": {"on_each_member's_sign": {"agree": 2, "disagree": 0}, "on_each_pair's_order": {"agree": 1, "disagree": 0}, "mean_difference": 0.08, "mean_absolute_difference_as_percent_of_the_mean_size": 5.7, "mean_absolute_difference_in_changes_between_members_as_percent_of_their_mean_size": 0.0}, "optB88-vdW against rev-vdW-DF2": {"on_each_member's_sign": {"agree": 2, "disagree": 0}, "on_each_pair's_order": {"agree": 1, "disagree": 0}, "mean_difference": 0.035, "mean_absolute_difference_as_percent_of_the_mean_size": 2.5, "mean_absolute_difference_in_changes_between_members_as_percent_of_their_mean_size": 2.0}, "RPBE against rev-vdW-DF2": {"on_each_member's_sign": {"agree": 2, "disagree": 0}, "on_each_pair's_order": {"agree": 1, "disagree": 0}, "mean_difference": 0.095, "mean_absolute_difference_as_percent_of_the_mean_size": 6.8, "mean_absolute_difference_in_changes_between_members_as_percent_of_their_mean_size": 22.0}}}]}